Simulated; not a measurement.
{"formula": "C19H12O2S", "space_group": "P-1", "property": "electric field gradients and quadrupole couplings", "method": {"name": "r²SCAN+rVV10", "program": "dft", "known_error": "In our tests on 74 crystals, 83 quadrupole couplings of various elements lay typically 10% from the measured ones, and within 25% four times in five, though small ones can be far off."}, "notes": ["The gradients are for atoms at rest. Vzz is the tensor's principal value of largest size. A coupling is the size of eQVzz/h, for the isotope's tabulated quadrupole moment Q (Stone, IAEA, INDC(NDS)-0833, 2021). A site's number counts its element's sites in the structure's order.", "Our tests had no ²H. Where water or a CH₃, NH₃ or NH₄ group turns, a measured coupling is an average, and can be far smaller."], "caution": "The crystal's structure or ground state is in some doubt; see the notes after the results.", "structure": {"cell": {"a": 5.997, "b": 7.34, "c": 15.32, "alpha": 97.71, "beta": 99.57, "gamma": 95.76}, "sites": [["C", "2i", 0.0036, 0.0986, 0.2852], ["C", "2i", 0.014, 0.5398, 0.2053], ["C", "2i", 0.0252, 0.0108, 0.1317], ["C", "2i", 0.0603, 0.1812, 0.38], ["C", "2i", 0.0741, 0.3107, 0.5616], ["C", "2i", 0.0844, 0.6276, 0.2939], ["C", "2i", 0.087, 0.3827, 0.6556], ["C", "2i", 0.1285, 0.101, 0.2171], ["C", "2i", 0.127, 0.7928, 0.49], ["C", "2i", 0.1292, 0.8555, 0.5792], ["C", "2i", 0.1965, 0.0808, 0.8854], ["C", "2i", 0.2125, 0.5365, 0.8137], ["C", "2i", 0.2202, 0.9929, 0.732], ["C", "2i", 0.2421, 0.6589, 0.9782], ["C", "2i", 0.2597, 0.2786, 0.4305], ["C", "2i", 0.2641, 0.3414, 0.5204], ["C", "2i", 0.312, 0.9736, 0.6472], ["C", "2i", 0.3221, 0.083, 0.8164], ["C", "2i", 0.3518, 0.6303, 0.8968], ["H", "2i", 0.0602, 0.6688, 0.9621], ["H", "2i", 0.1205, 0.0146, 0.0776], ["H", "2i", 0.1259, 0.5307, 0.1567], ["H", "2i", 0.2534, 0.7002, 0.3199], ["H", "2i", 0.2669, 0.5411, 1.0142], ["H", "2i", 0.275, 0.8277, 0.4604], ["H", "2i", 0.2708, 0.1509, 0.9526], ["H", "2i", 0.3001, 0.1725, 0.228], ["H", "2i", 0.3287, 0.7842, 0.0218], ["H", "2i", 0.4103, 0.3028, 0.4013], ["H", "2i", 0.4217, 0.4149, 0.5604], ["H", "2i", 0.4948, 0.1534, 0.8278], ["O", "2i", 0.4428, 0.3205, 0.0982], ["O", "2i", 0.4955, 0.0434, 0.6355], ["S", "2i", 0.3369, 0.4999, 0.7199]], "relaxed_in": "r²SCAN+rVV10", "starting_structure": "a measured one from the Crystallography Open Database"}, "values": {"sites": {"C1": {"Vzz_1e21_V_per_m2": 2.95, "asymmetry": 0.42}, "C2": {"Vzz_1e21_V_per_m2": 3.01, "asymmetry": 0.16}, "C3": {"Vzz_1e21_V_per_m2": 3.29, "asymmetry": 0.08}, "C4": {"Vzz_1e21_V_per_m2": 3.14, "asymmetry": 0.33}, "C5": {"Vzz_1e21_V_per_m2": 2.15, "asymmetry": 0.55}, "C6": {"Vzz_1e21_V_per_m2": 2.3, "asymmetry": 0.39}, "C7": {"Vzz_1e21_V_per_m2": -2.47, "asymmetry": 0.21}, "C8": {"Vzz_1e21_V_per_m2": 3.01, "asymmetry": 0.02}, "C9": {"Vzz_1e21_V_per_m2": 3.31, "asymmetry": 0.21}, "C10": {"Vzz_1e21_V_per_m2": 2.36, "asymmetry": 0.4}, "C11": {"Vzz_1e21_V_per_m2": 2.99, "asymmetry": 0.06}, "C12": {"Vzz_1e21_V_per_m2": -2.06, "asymmetry": 0.8}, "C13": {"Vzz_1e21_V_per_m2": 2.4, "asymmetry": 0.41}, "C14": {"Vzz_1e21_V_per_m2": 0.69, "asymmetry": 0.34}, "C15": {"Vzz_1e21_V_per_m2": 2.84, "asymmetry": 0.06}, "C16": {"Vzz_1e21_V_per_m2": 2.97, "asymmetry": 0.18}, "C17": {"Vzz_1e21_V_per_m2": 4.61, "asymmetry": 0.09}, "C18": {"Vzz_1e21_V_per_m2": 3.28, "asymmetry": 0.08}, "C19": {"Vzz_1e21_V_per_m2": 4.55, "asymmetry": 0.17}, "H1": {"Vzz_1e21_V_per_m2": 2.8, "asymmetry": 0.03, "isotope": "2H", "quadrupole_coupling_size_MHz": 0.194, "highest_NQR_line_MHz": 0.147}, "H2": {"Vzz_1e21_V_per_m2": 2.88, "asymmetry": 0.05, "isotope": "2H", "quadrupole_coupling_size_MHz": 0.199, "highest_NQR_line_MHz": 0.152}, "H3": {"Vzz_1e21_V_per_m2": 2.89, "asymmetry": 0.06, "isotope": "2H", "quadrupole_coupling_size_MHz": 0.2, "highest_NQR_line_MHz": 0.153}, "H4": {"Vzz_1e21_V_per_m2": 2.81, "asymmetry": 0.08, "isotope": "2H", "quadrupole_coupling_size_MHz": 0.194, "highest_NQR_line_MHz": 0.15}, "H5": {"Vzz_1e21_V_per_m2": 2.68, "asymmetry": 0.02, "isotope": "2H", "quadrupole_coupling_size_MHz": 0.185, "highest_NQR_line_MHz": 0.14}, "H6": {"Vzz_1e21_V_per_m2": 2.74, "asymmetry": 0.06, "isotope": "2H", "quadrupole_coupling_size_MHz": 0.19, "highest_NQR_line_MHz": 0.145}, "H7": {"Vzz_1e21_V_per_m2": 2.71, "asymmetry": 0.07, "isotope": "2H", "quadrupole_coupling_size_MHz": 0.188, "highest_NQR_line_MHz": 0.144}, "H8": {"Vzz_1e21_V_per_m2": 2.88, "asymmetry": 0.06, "isotope": "2H", "quadrupole_coupling_size_MHz": 0.199, "highest_NQR_line_MHz": 0.152}, "H9": {"Vzz_1e21_V_per_m2": 2.85, "asymmetry": 0.03, "isotope": "2H", "quadrupole_coupling_size_MHz": 0.197, "highest_NQR_line_MHz": 0.149}, "H10": {"Vzz_1e21_V_per_m2": 2.9, "asymmetry": 0.06, "isotope": "2H", "quadrupole_coupling_size_MHz": 0.201, "highest_NQR_line_MHz": 0.153}, "H11": {"Vzz_1e21_V_per_m2": 2.86, "asymmetry": 0.08, "isotope": "2H", "quadrupole_coupling_size_MHz": 0.197, "highest_NQR_line_MHz": 0.152}, "H12": {"Vzz_1e21_V_per_m2": 2.86, "asymmetry": 0.05, "isotope": "2H", "quadrupole_coupling_size_MHz": 0.198, "highest_NQR_line_MHz": 0.151}, "O1": {"Vzz_1e21_V_per_m2": -16.8, "asymmetry": 0.07, "Vzz_axis": "at 90° to its shortest bond (to C)", "isotope": "17O", "quadrupole_coupling_size_MHz": 10.4, "highest_NQR_line_MHz": 3.11}, "O2": {"Vzz_1e21_V_per_m2": -17.5, "asymmetry": 0.29, "Vzz_axis": "at 90° to its shortest bond (to C)", "isotope": "17O", "quadrupole_coupling_size_MHz": 10.9, "highest_NQR_line_MHz": 3.21}, "S": {"Vzz_1e21_V_per_m2": 16.0, "asymmetry": 0.59, "isotope": "33S", "quadrupole_coupling_size_MHz": 26.9, "highest_NQR_line_MHz": 14.2}}}, "ground_state": {"method": "r²SCAN+rVV10", "program": "dft", "energy_above_hull_meV_per_atom": 194, "magnetic_order": "none"}, "notes_on_the_results": {"notes": ["By Löwdin's projections, O1's p orbital along the axis of Vzz holds 1.85 electrons, and the two across it 1.46 each on average; O2's p orbital along the axis of Vzz holds 1.85 electrons, and the two across it 1.44 each on average. These counts move charge from anions to cations, so they compare only between sites with like neighbours, and to about 0.03 electron. In our tests such counts followed large changes of a gradient, but not always those of about 10%.", "The remaining notes are on the crystal's structure and ground state.", "Its volume ends 7% smaller than in the measured structure from which it began. The calculation leaves out thermal and zero-point expansion.", "In our tests on crystals of molecules, so narrow a gap in r²SCAN+rVV10 was typically 25 to 40% narrower than HSE06's, which may itself be too narrow."]}, "run_times": {"this_property": ["r²SCAN+rVV10 single point with electric field gradients (68 atoms, 70 k-points): 26 s on 16 vCPUs (AMD EPYC).", "r²SCAN+rVV10 single point (68 atoms, 70 k-points): 61 s on 16 vCPUs (Intel Xeon).", "Together these used 23 vCPU-minutes."]}}